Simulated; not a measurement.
{"formula": "La2NiIrO6", "space_group": "P2_1/c", "property": "magnetic ground state among collinear orders", "method": {"name": "r²SCAN+U (U = 2.4 eV on Ni)", "program": "The DFT code, and the DFT code for spin–orbit coupling, in r²SCAN's locally collinear form", "known_error": "On oxides and halides with a U in our tests, it told rightly whether a magnet has a net moment or is an antiferromagnet in 158 of 184, missed measured ordered moments by 0.3 μB on average, and gave an order to 10 of 11 that really have none. Its competing phases and elements may have used one too. Put on one zero, their energies agreed within 0.13 meV per atom in nine of ten, but about one magnetic run in fifty ended in another state."}, "notes": ["The moments are spins alone, and a site's is that within a sphere whose radius is about 0.4 of its atom's shortest bond. That holds only a third to three quarters of a 4d or 5d ion's spin.", "A label such as O2 counts that element's sites, in the structure's order.", "The values with spin–orbit coupling rest on a further run, with no atom moved and the spins started along c. All the others leave it out.", "The ground state's two gaps alone don't show whether spin–orbit coupling has inverted the bands.", "The magnetic orders were compared without spin–orbit coupling, which is strong on Ir, and can change which is lowest."], "caution": "Some of these results are doubtful; see the notes after them.", "values": {"magnetic_order": "ferrimagnetic", "kind_of_order_is_decided_in_this_method": true, "net_moment_μB_per_formula_unit": 1.0, "magnetisation_T": 0.094, "site_moments_μB": {"Ni": 1.66, "Ir": -0.41, "O2": -0.04, "O3": -0.04}, "with_spin_orbit": {"sizes_of_spin_moments_μB": {"Ni": 1.68, "Ir": 0.08}, "net_spin_moment_μB_per_formula_unit": 1.48}, "without_it_on_the_same_k_points": {"sizes_of_spin_moments_μB": {"Ni": 1.67, "Ir": 0.42}, "net_spin_moment_μB_per_formula_unit": 1.0}, "list_of_orders": [{"order": "the ground state's order (spins opposed in all of the Ir–Ni pairs at 3.93 Å, all at 3.98 Å and none of the Ni–Ni pairs at 5.56 Å)", "energy_meV_per_magnetic_atom": -2.2}, {"order": "spins opposed in half of the Ir–Ni pairs at 3.93 Å, half at 3.98 Å and all of the Ni–Ni pairs at 5.56 Å", "energy_meV_per_magnetic_atom": -0.8}, {"order": "spins opposed in half of the Ir–Ni pairs at 3.93 Å, all at 3.98 Å and half of the Ni–Ni pairs at 5.56 Å", "energy_meV_per_magnetic_atom": -0.8}, {"order": "parallel spins", "energy_meV_per_magnetic_atom": 0}]}, "structure": {"cell": {"a": 5.576, "b": 5.687, "c": 9.589, "beta": 125.1}, "sites": [["La", "4e", 0.2354, 0.0517, 0.7487], ["Ni", "2a", 0, 0, 0], ["Ir", "2d", 0.5, 0, 0.5], ["O", "4e", 0.1549, 0.2056, 0.4521], ["O", "4e", 0.2572, 0.7121, 0.4553], ["O", "4e", 0.341, 0.0175, 0.2531]], "relaxed_in": "r²SCAN+U (U = 2.4 eV on Ni)", "starting_structure": "a calculated one from the Materials Project"}, "ground_state": {"method": "r²SCAN+U", "program": "The DFT code, and the DFT code for spin–orbit coupling, in r²SCAN's locally collinear form", "energy_above_hull_meV_per_atom": 0}, "notes_on_the_results": {"notes": ["By their coarse meshes of k-points, the list's energies can be several meV off.", "Spins are opposed in all of the Ir–Ni pairs at 3.92 Å and in all at 3.98 Å. The pairs that O bridges at over 140° are Ir–O–Ni at 3.92 Å (151°) and 3.98 Å (150 to 152°), all opposed.", "This is the lowest state found from 15 collinear starts. The list's distances and energies, per Ni or Ir atom, are from rougher runs with fewer k-points, on the structure relaxed from parallel spins. With the two compared states relaxed and with the full k-points, this state lies 7.9 meV per Ni or Ir atom below parallel spins. The list leaves out further states, from −0.3 up.", "The electrons with a U may settle in several states, and this is the lowest that a search found in this cell.", "The crystal has moments on Ir, which has no U, and in our tests on such compounds so narrow a gap in r²SCAN+U was typically a seventh of HSE06's.", "That build's U acts on slightly different orbitals, and its runs started from the ground state's moments, but not from its filling of the orbitals. The two runs' gaps are 0.35 eV with the coupling and 0.15 eV without it. The gap with the coupling is given as it stands, so its difference from the ground state's own gap includes the change of PAW data. With the coupling, single spins ended up to 82° from their starting order and axis, so its changes include that.", "With spin–orbit coupling, Ir's spin density can point many ways within each atom, and r²SCAN has no unique form for that. The run with it takes the locally collinear form, which follows the spin's direction at each point. The gap and Ir's spin can depend strongly on that choice, and on the code. The projected form, which is the DFT code's default and takes only the spin along one axis, tends to give narrower gaps, and the multicollinear form wider ones. None is known to be the most accurate.", "The integral of the spin density's size, whatever its direction, is 2.86 μB per formula unit with the coupling and 2.76 without it."]}}